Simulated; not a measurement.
{"formula": "CoIrSb2", "space_group": "P-3m1", "property": "magnetic ground state among collinear orders", "method": {"name": "r²SCAN", "program": "dft", "known_error": "On metals of V to Ni other than oxides and halides in our tests, it told rightly whether a magnet has a net moment or is an antiferromagnet in 82 of 96, made strong magnets' net moments 14% too large on average, and gave moments to 13 of 22 that have no magnetic order. Its competing phases and elements may have used any of our builds. Put on one zero, their energies agreed within 0.13 meV per atom in nine of ten, but about one magnetic run in fifty ended in another state."}, "notes": ["The moments are spins alone, and a site's is that within a sphere whose radius is about 0.4 of its atom's shortest bond.", "The values with spin–orbit coupling rest on a further run, with no atom moved and the spins started along c. All the others leave it out.", "r²SCAN puts the magnetic metals Cr, Fe and Co too low in energy beside many of their compounds, so one that has been made can seem unstable, most of all where that element is among its competing phases.", "Plain r²SCAN's moments in the antiferromagnetic metals that we tested were about right where the measured ones are large, but 1 to 2 μB too high where those are about 2 μB or less. Plain r²SCAN also gives moments, small or large, to many metals that have no magnetic order."], "caution": "Some of these results are doubtful; see the notes after them.", "values": {"magnetic_order": "antiferromagnetic", "kind_of_order_is_decided_in_this_method": true, "net_moment_μB_per_formula_unit": 0.0, "site_moments_μB": {"Co": [0.7, -0.7], "Ir": [0.07, -0.07]}, "with_spin_orbit": {"sizes_of_spin_moments_μB": {"Co": 0.75}}, "without_it_on_the_same_k_points": {"sizes_of_spin_moments_μB": {"Co": 0.74}}, "list_of_orders": [{"order": "the ground state's order (spins opposed in 2/3 of the Co–Co pairs at 3.95 Å and none at 5.33 Å)", "energy_meV_per_magnetic_atom": -6.8}, {"order": "spins opposed in 2/3 of the Co–Co pairs at 3.95 Å and all at 5.33 Å", "energy_meV_per_magnetic_atom": -5.7}, {"order": "no moments", "energy_meV_per_magnetic_atom": 0}]}, "structure": {"cell": {"a": 3.964, "c": 5.335}, "sites": [["Co", "1a", 0, 0, 0], ["Ir", "1b", 0, 0, 0.5], ["Sb", "2d", "1/3", "2/3", 0.2368]], "relaxed_in": "r²SCAN", "starting_structure": "a calculated one from the Alexandria database"}, "ground_state": {"method": "r²SCAN", "program": "dft", "energy_above_hull_meV_per_atom": 179}, "notes_on_the_results": {"notes": ["By their coarse meshes of k-points, the list's energies can be several meV off.", "Spins are opposed in 2/3 of the Co–Co pairs at 3.96 Å and in none at 5.33 Å. The spins form alternating (100) layers, 3.4 Å apart. Only some starts reach its moments, and DFT often gives such a metal moments that the real one lacks, so this one's may not be real.", "This is the lowest state found from eight collinear starts. The list's distances and energies, per Co, are from rougher runs with fewer k-points, on the structure relaxed from parallel spins. With the two compared states relaxed and with the full k-points, this state lies 7.7 meV per Co below the state without moments."]}}